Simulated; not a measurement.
{"formula": "K2AgSbS4", "space_group": "Pnn2", "property": "band gap under pressure", "method": {"name": "r²SCAN+rVV10, from cells of slightly less and more volume with the shape and atoms relaxed, at 0 K", "program": "dft", "known_error": "In our tests of r²SCAN on nine mostly stiff crystals without moments, the gap's dE/d ln V was on average 1.0 eV from the measured one and its dE/dP 7 meV per GPa, though a soft crystal's error per GPa can be many times that."}, "notes": ["The slopes leave out spin–orbit coupling, which can change them.", "The remaining notes are on the crystal's structure and ground state.", "r²SCAN+rVV10 puts Cu's and Ag's filled d levels too high, so such a compound's gap is typically 0.6 to 1.1 eV too narrow, and can close."], "caution": "Some of these results are doubtful; see the notes after them.", "structure": {"cell": {"a": 10.212, "b": 10.494, "c": 7.852}, "sites": [["K", "2a", 0, 0, 0], ["K", "2b", 0, 0.5, 0.3376], ["K", "4c", 0.2548, 0.2291, 0.4994], ["Ag", "2a", 0, 0, 0.5125], ["Ag", "2b", 0, 0.5, 0.7968], ["Sb", "4c", 0.2281, 0.7742, 0.5001], ["S", "4c", 0.0449, 0.7974, 0.3196], ["S", "4c", 0.075, 0.2783, 0.8438], ["S", "4c", 0.2145, 0.9486, 0.6881], ["S", "4c", 0.2182, 0.577, 0.64]], "relaxed_in": "r²SCAN+rVV10", "starting_structure": "a measured one from the Crystallography Open Database"}, "values": {"gap_slope_with_pressure_meV_per_GPa": 9.2, "gap_slope_with_log_volume_eV": -0.24, "least_direct_gap_slope_with_log_volume_eV": -0.16, "hydrostatic_bulk_modulus_GPa": 25.6}, "ground_state": {"method": "r²SCAN+rVV10", "program": "dft", "energy_above_hull_meV_per_atom": 2, "band_gap_eV": 1.51, "band_gap_with_spin_orbit_eV": 1.51, "magnetic_order": "none"}, "notes_on_the_results": {"notes": ["With 2% less and more volume (steps of 0.02 in ln V), and the shape and atoms relaxed, the pressure changes by +0.54 and −0.49 GPa, which is a bulk modulus of 25.6 GPa. Each 1% of volume changes a by 0.26%, b by 0.32% and c by 0.42%.", "The r²SCAN+rVV10 gap changes by +5 meV when squeezed and by −4 meV when stretched, so dE/d ln V is −0.24 eV and dE/dP is 9.2 meV per GPa.", "The least direct gap changes by +4 meV when squeezed and by −2 meV when stretched, so its dE/d ln V is −0.16 eV and its dE/dP is 6.4 meV per GPa.", "A slope of under 1 eV in the volume is within the method's error, so even its sign is unsure."]}, "run_times": {"this_property": ["r²SCAN+rVV10 relaxation in a fixed cell, 6 runs (32 atoms, 54 k-points): from 27 s (1 step) to 63 s (5 steps) on 16 vCPUs (AMD EPYC), summing to 4.8 min.", "r²SCAN+rVV10 single point with band energies, 3 runs (32 atoms, 3×3×3 k-mesh, bands at 19 k-points): 14 to 27 s each on 16 vCPUs, summing to 61 s.", "Together these used 93 vCPU-minutes."]}}